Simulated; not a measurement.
{"formula": "BiCdSe2I", "space_group": "C2/m", "property": "quasiparticle band gap", "method": {"name": "G₀W₀ from r²SCAN, without phonons or spin–orbit coupling, but for the values that name the coupling", "program": "dft", "known_error": "In our tests on nine simple compounds of Tl, Pb or Bi, G₀W₀ from r²SCAN was 0.3 eV too wide on average with spin–orbit coupling."}, "notes": ["For the gap with spin–orbit coupling, each band edge is moved as the coupling moves it in r²SCAN.", "The DFT code gives the quasiparticle levels, and our own scripts extrapolate them in plane waves and k-points and interpolate them onto a denser mesh of k-points.", "Coordinates of k are in the reciprocal axes of the conventional cell."], "structure": {"cell": {"a": 13.636, "b": 4.193, "c": 10.19, "beta": 91.44}, "sites": [["Bi", "4i", 0.2846, 0, 0.1874], ["Cd", "2a", 0, 0, 0], ["Cd", "2c", 0, 0, 0.5], ["Se", "4i", 0.0795, 0, 0.7582], ["Se", "4i", 0.3578, 0, 0.9419], ["I", "4i", 0.3602, 0, 0.5754]], "relaxed_in": "r²SCAN+rVV10", "starting_structure": "a calculated one from the Materials Project"}, "values": {"band_gap_eV": 2.15, "gap_type": "indirect, but nearly direct", "valence_top_at": "zone-boundary point k = (1, 0, 0)", "conduction_bottom_at": "near k = (0.67, 0, 0)", "least_direct_gap_eV": 2.18, "least_direct_gap_at": "zone-boundary point k = (1, 0, 0)", "numerical_error_eV": 0.06, "quasiparticle_weight_at_valence_top": 0.76, "quasiparticle_weight_at_conduction_bottom": 0.79, "gap_between_the_same_states_in_r²SCAN_eV": 1.69, "gap_between_the_same_states_with_bare_exchange_eV": 7.0, "band_gap_with_spin_orbit_eV": 1.72, "conduction_bottom_with_spin_orbit_at": "near k = (0.6, 0, −0.06)", "least_direct_gap_with_spin_orbit_eV": 1.77}, "ground_state": {"method": "r²SCAN+rVV10", "program": "dft", "energy_above_hull_meV_per_atom": 3, "band_gap_eV": 1.68, "band_gap_with_spin_orbit_eV": 1.26, "magnetic_order": "none"}, "notes_on_the_results": {"notes": ["G₀W₀ starts from r²SCAN without rVV10, whose gap on this structure is 1.69 eV.", "At their nearest, the two edges' k-points lie 0.15 Å⁻¹ apart.", "On 24 k-points, with the screening and the empty bands cut off at 100 eV, G₀W₀'s gap is an unconverged 2.05 eV. Extrapolating the mesh, from 12 and 24 points, changes that by 0.00 eV. Extrapolating the basis, by runs with harder PAW files and cutoffs of up to 260 eV on a coarser mesh, and by a remainder that is fitted to higher cutoffs in small cells, changes it by +0.10 eV. An edge lies between the mesh's points, where the correction is interpolated. The numerical error is about ±0.06 eV, mostly from the basis."]}, "run_times": {"this_property": ["G₀W₀@r²SCAN quasiparticle energies with their ground state, 3 runs (10 atoms): from 31 s (4 k-points, 745 bands, 100 eV screening cutoff) to 74 s (4 k-points, 803 bands, 105 eV screening cutoff) on 4 vCPUs (Intel Xeon), summing to 2.9 min.", "G₀W₀@r²SCAN quasiparticle energies with their ground state, 2 runs (10 atoms): 50 s (4 k-points, 1,494 bands, 165 eV screening cutoff) and 61 s (24 k-points, 745 bands, 100 eV screening cutoff) on 16 vCPUs (Intel Xeon).", "G₀W₀@r²SCAN quasiparticle energies with their ground state (10 atoms, 4 k-points, 2,864 bands, 260 eV screening cutoff): 52 s on 60 vCPUs (Intel Xeon).", "r²SCAN+rVV10 single point with band energies, 2 runs (10 atoms, 40 k-points): 22 s (bands at 6 k-points) and 28 s (bands at 2 k-points) on 4 vCPUs (Intel Xeon).", "r²SCAN single point, 2 runs (10 atoms): 11 s (40 k-points) and 20 s (144 k-points) on 4 vCPUs (AMD EPYC).", "r²SCAN single point with band energies (10 atoms, 40 k-points, bands at 78 k-points): 12 s on 16 vCPUs (AMD EPYC).", "r²SCAN single point with band energies, 2 runs (10 atoms, 40 k-points): 15 s (bands at 10 k-points) and 30 s (bands at 51 k-points) on 4 vCPUs (AMD EPYC).", "r²SCAN+SOC single point with band energies (10 atoms, 40 k-points, with a search for the band edges over many further k-points): 23 s on 16 vCPUs (Intel Xeon).", "r²SCAN single point with band energies (10 atoms, 40 k-points, bands at 2 k-points): 27 s on 4 vCPUs (Intel Xeon).", "Together these used 1.9 vCPU-hours."]}}